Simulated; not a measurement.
{"formula": "La7Ni16", "space_group": "I-42m", "property": "orbital make-up of the electronic states", "method": {"name": "r²SCAN, with Löwdin's projections of the states", "program": "our DFT code", "known_error": "In our tests on 61 crystals, our DFT code and VASP agreed within 0.05 eV on a centre and 1 point on a share nine times in ten, but another choice of orbitals often changes a share by 10 to 60% of itself, and typically moves a centre by 0.1 eV, or by 0.3 for an early metal's d and 0.7 for a metal's p."}, "notes": ["Our DFT code projects the states on free atoms' orbitals, made orthogonal by Löwdin's method, and our own script averages over energy, so counts and shares are approximate.", "A shell's centre is the mean energy of the middle 80% of its filled states, over all its element's atoms, and its marks are the means around their 10% and 90% points. Its count includes its share of the bonds, so a formally empty shell has one too.", "Energies are from the Fermi level, and states are counted down to −12 eV, or −17 for La 5d. A shell may have gaps between its marks, so its centre is a mean and needn't be a level. Weight in a distant band can pull a mark far out, and the centre too.", "Densities of states are of both spins, and are converged to about 5%, except beside narrow peaks and in dips. Those at the Fermi level are averaged over about 0.1 eV, so beside a steep edge they take in its tail.", "The rest of the states lies in shells that aren't named, such as most elements' outer s, or in no orbital, as between the atoms. Most metals' empty p shells aren't projected on, so their neighbours' counts and shares take in part of that weight.", "The d shell of La is wide enough to take in part of the neighbours' states, so its weight in the filled states and at the Fermi level can be too high.", "The f shell of La is empty in the free atom, so its count is mixed in from other states, and its weight in the filled states and at the Fermi level depends much on the projection."], "structure": {"cell": {"a": 7.272, "c": 14.36}, "sites": [["La", "2a", 0, 0, 0], ["La", "4d", 0, 0.5, 0.25], ["La", "8i", 0.1963, 0.1963, 0.3971], ["Ni", "8i", 0.1182, 0.1182, 0.1852], ["Ni", "8i", 0.1383, 0.1383, 0.6985], ["Ni", "16j", 0.1177, 0.3684, 0.0655]], "relaxed_in": "r²SCAN", "starting_structure": "a measured one from the Crystallography Open Database"}, "values": {"filled_shells": {"La 5d": {"electrons_per_atom": 2.5, "centre_eV": -2.76, "lower_mark_eV": -4.6, "upper_mark_eV": -0.8}, "La 4f": {"electrons_per_atom": 0.3, "centre_eV": -1.9, "lower_mark_eV": -3.2, "upper_mark_eV": -0.7}, "Ni 3d": {"electrons_per_atom": 8.9, "centre_eV": -1.87, "lower_mark_eV": -3.0, "upper_mark_eV": -0.8}}, "states_at_the_fermi_level_per_eV_per_atom": 0.56, "mean_states_per_eV_per_atom_in_ranges_from_the_fermi_level": {"−1.5 to 0 eV": 1.73, "−0.3 to 0 eV": 0.77, "0 to 0.3 eV": 0.45, "0 to 1.5 eV": 0.7}, "shares_at_the_fermi_level_percent": {"Ni 3d": 47, "La 5d": 26, "La 4f": 3, "the rest": 25}, "states_at_the_fermi_level_per_eV_per_atom_of_its_element": {"La 5d": 0.47, "La 4f": 0.047, "Ni 3d": 0.38}}, "ground_state": {"method": "r²SCAN", "program": "our DFT code", "energy_above_hull_meV_per_atom": 0, "magnetic_order": "none"}, "notes_on_the_results": {"notes": ["Within 1.5 eV of the Fermi level the density of states, per eV and atom and averaged over about 0.1 eV, is highest (3.33) at −1.20 eV. Within 1.5 eV of the Fermi level it is lowest (0.33) at +0.30 eV."]}, "run_times": {"this_property": ["Our DFT code, r²SCAN single point with density of states (23 atoms, 6×6×6 k-mesh, 10×10×10 k-mesh for the density of states): 3.1 min on 16 vCPUs (AMD EPYC)."]}}